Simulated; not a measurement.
{"step": "Si–O + H₂ → Si–H + H–O", "site": "one of the stack's own Si–O bonds", "place": "0.6 Å into the amorphous SiO₂ from interface 2, monoclinic HfO₂(001) over amorphous SiO₂", "stack": "monoclinic HfO₂(001) on amorphous SiO₂", "series": ["the step X–Y + H₂ → X–H + H–Y (X and Y are the bond's own atoms), at the bonds of one interface in a stack of monoclinic HfO₂(001) on amorphous SiO₂, at interface 2, monoclinic HfO₂(001) over amorphous SiO₂"], "model": "The clean cell has 267 atoms and is 11.5 × 11.6 Å in the plane. It repeats 13 Å of monoclinic HfO₂ and 14 Å of amorphous SiO₂, with no vacuum. The periodic stack has 13 Å of monoclinic HfO₂(001), at its own lattice, and 14 Å of amorphous SiO₂, with two abrupt interfaces and no hydrogen. The glass was melted and quenched between the crystal's faces, with springs to keep the crystal whole, on the learned potential NEP89, and then annealed on the learned potential PET-MAD, while a restraint kept the layers from polarising along the normal. This one was chosen from 8 that r²SCAN relaxed, by their energies, gaps, built-in fields and odd coordinations. r²SCAN aged it by keeping whichever of 377 local disturbances lowered it, and relaxed its atoms and its period. It is one model of many possible local structures.", "method": "Plane-wave PAW DFT in our DFT code, with waves that fade out about a cutoff of 510 eV and end at 561, the one k-point (¼, ¼, ¼) and 0.01 eV of Gaussian smearing. A model of springs sketched routes for this step, with its possible partners and the sides from which they meet. PET-MAD and another learned potential followed those, and proposed 4 routes. The meta-GGA r²SCAN took a single point at each one's top, and relaxed the ends of each, with all atoms free in a fixed lattice. It ran a climbing-image nudged elastic band of five inner images on 2 of them, and the one with about the lowest top is given, with a preference for the named bonds and for low ends. That path dipped under an end, so it was run again from the dip. The screened hybrid HSE06 then relaxed that route's ends and band again. The values in the double range-separated hybrid HISS are single points on HSE06's structures. The values in r²SCAN+rVV10 and the GGA RPBE are single points on r²SCAN's structures. The periodic images of each stage's fitted dipole are removed by this study's own model of layered dielectrics. Every functional's start, top and end were solved with a search for lower electronic states. This is one step at one site of one model, and another mechanism can be lower. The energies have no vibrations, tunnelling or temperature.", "known_errors": "Against 10 measured activation energies of H₂'s reaction with dangling bonds and of the H's loss, with zero-point terms, HSE06 was 0.35 eV off on average (16% of their size). That missed our marks, but beat predicting no change between like cases. The others' mean misses were: HISS 0.36 eV (17%), r²SCAN 0.39 eV (18%). At the Si and Ge of a channel, its barriers counted from H₂ in the gas were on average 0.33 eV too low (21%), and its energies to free an H atom 0.48 eV too high (18%). Some of the measured barriers count from H₂ dissolved in the oxide, which could move that first error by 0.1 eV (6%) either way. Those are all in Si, SiGe, SiC or SiO₂, and no other material's, passivant's or step's energy was checked. In 162 cases drawn at random, a wider search from another seed found a top over 0.1 eV lower in r²SCAN for 11, by up to 1.05 eV (65% of its barrier). In 124 cases, VASP's r²SCAN barrier on the same structures differed by 0.01 eV on average (0.9%).", "notes": ["In HSE06 and r²SCAN the step between the relaxed ends differs from its name, as O139–Si180 also forms."], "conventions": "The reaction energy is the end's less the start's. Each is this route's own local minimum, with the reactants or the products side by side, and their lowest form can lie well under it. Atoms keep their numbers in the clean stack, but for added ones and the site's own H, which follow those, and z runs across the layers. Each near atom is given in one periodic image, so a bond may cross the cell's edge. An IAO charge is an atom's charge in our DFT code's intrinsic atomic orbitals.", "bonds_in_HSE06": {"broken": ["Si173–O258", "H268–H269"], "formed": ["O139–Si180", "Si173–H268", "O258–H269"]}, "barrier_eV": {"HSE06": 3.01, "HISS": 3.15, "r²SCAN": 3.03, "r²SCAN+rVV10": 3.04, "RPBE": 2.94}, "reverse_barrier_eV": {"HSE06": 0.98, "HISS": 1.03, "r²SCAN": 0.88, "r²SCAN+rVV10": 0.87, "RPBE": 0.86}, "reaction_energy_eV": {"HSE06": 2.03, "HISS": 2.12, "r²SCAN": 2.15, "r²SCAN+rVV10": 2.16, "RPBE": 2.08}, "eV over the neutral site alone and H₂ in the gas": {"start": {"HSE06": 0.01, "HISS": 0.0, "r²SCAN": -0.03, "r²SCAN+rVV10": -0.12, "RPBE": 0.1}, "top": {"HSE06": 3.02, "HISS": 3.15, "r²SCAN": 2.99, "r²SCAN+rVV10": 2.91, "RPBE": 3.05}, "end": {"HSE06": 2.04, "HISS": 2.12, "r²SCAN": 2.11, "r²SCAN+rVV10": 2.04, "RPBE": 2.18}}, "agreement_of_the_functionals": {"spread_of_the_barrier": "0.21 eV, or 7% of HSE06's barrier", "all_give_the_reaction_energy_one_sign": true}, "paths": {"HSE06": {"distance_along_it_angstrom": [0.0, 1.72, 2.98, 5.08, 7.16, 8.64, 8.67], "uncorrected_energy_eV": [0.0, 0.09, 0.32, 0.99, 3.01, 2.03, 2.03], "lengths_angstrom": {"O139–Si180": [2.75, 2.74, 2.73, 2.62, 2.28, 2.05, 2.06], "Si173–O258": [1.68, 1.68, 1.69, 1.7, 2.8, 3.11, 3.11], "Si173–H268": [3.73, 3.14, 2.86, 2.35, 1.78, 1.46, 1.46], "O258–H269": [4.81, 4.46, 3.76, 2.46, 1.6, 0.97, 0.97], "H268–H269": [0.74, 0.74, 0.74, 0.74, 0.8, 1.6, 1.61]}}, "r²SCAN": {"distance_along_it_angstrom": [0.0, 1.03, 2.56, 4.5, 6.14, 7.97, 9.45], "uncorrected_energy_eV": [0.0, 0.0, 0.09, 0.5, 1.17, 3.03, 2.15], "lengths_angstrom": {"O139–Si180": [2.76, 2.76, 2.74, 2.73, 2.59, 2.31, 2.06], "Si173–O258": [1.68, 1.68, 1.68, 1.69, 1.72, 2.79, 3.09], "Si173–H268": [3.74, 3.35, 3.09, 2.57, 2.33, 1.77, 1.46], "O258–H269": [4.82, 5.16, 4.4, 3.36, 2.26, 1.58, 0.97], "H268–H269": [0.74, 0.74, 0.74, 0.74, 0.74, 0.81, 1.64]}}}, "hydrogen's_vibrations_in_r²SCAN": {"moving_atoms_with_all_others_held": ["H268", "H269"], "harmonic_modes_per_cm": {"start": [126, 148, 194, 237, 287, 4408], "top": ["357i", 752, 900, 1184, 1376, 3339], "end": [708, 865, 976, 1044, 2298, 3446], "H₂ in the gas": [4437]}, "zero_point_energy_to_add_eV": {"barrier": {"H": 0.133, "D": 0.094}, "top_over_H₂_in_the_gas": {"H": 0.19, "D": 0.14}, "reverse_barrier": {"H": -0.111, "D": -0.078}, "reaction_energy": {"H": 0.244, "D": 0.173}}}, "rates": {"about": "Estimates as (kT/h) exp(−barrier/kT), with any zero-point term above, and with no entropy or tunnelling. They are for atoms that already lie as at that end, so the supply of a reactant isn't in them. A barrier under 0.15 eV has none, nor has a path with no top between its ends, or an end that is held or that lies over a dip. The isotope ratio is from the harmonic partition functions of the modes above. An error of 0.1 eV is a factor of 18 at 125 °C, and of 6 at 400 °C.", "forward at 125 °C": {"log10_per_second": {"HSE06": -26.9, "HISS": -28.6, "r²SCAN": -27.1, "r²SCAN+rVV10": -27.2, "RPBE": -26.0}, "spread_in_decades": 2.6, "rate_over_that_with_D_for_every_moving_H": 0.9}, "forward at 400 °C": {"log10_per_second": {"HSE06": -10.4, "HISS": -11.4, "r²SCAN": -10.5, "r²SCAN+rVV10": -10.6, "RPBE": -9.9}, "spread_in_decades": 1.5, "rate_over_that_with_D_for_every_moving_H": 1.3}, "reverse at 125 °C": {"log10_per_second": {"HSE06": 1.9, "HISS": 1.3, "r²SCAN": 3.2, "r²SCAN+rVV10": 3.3, "RPBE": 3.4}, "spread_in_decades": 2.1, "rate_over_that_with_D_for_every_moving_H": 2.7}, "reverse at 400 °C": {"log10_per_second": {"HSE06": 6.6, "HISS": 6.3, "r²SCAN": 7.4, "r²SCAN+rVV10": 7.5, "RPBE": 7.5}, "spread_in_decades": 1.2, "rate_over_that_with_D_for_every_moving_H": 1.9}}, "electrons_in_HSE06": {"gap of monoclinic HfO₂, eV": 5.68, "start": {"iao_charges": {"H268": -0.01, "H269": 0.01, "Si173": 1.8, "O258": -0.86}}, "top": {"iao_charges": {"H268": 0.05, "H269": 0.1, "Si173": 1.78, "O258": -0.8}}, "end": {"iao_charges": {"H268": -0.25, "H269": 0.37, "Si173": 1.6, "O258": -0.72}, "localised orbitals over the valence edge of monoclinic HfO₂": [{"eV": 0.11, "spin": "both", "filling": 1.0, "largest_shares": {"O207": 0.23, "H268": 0.22, "O131": 0.12, "O148": 0.09}}]}}, "ends_in_HSE06": {"start": [{"atom": "H268", "bonds_angstrom": {"H269": 0.744}}, {"atom": "H269", "bonds_angstrom": {"H268": 0.744}}, {"atom": "Si173", "bonds_angstrom": {"O207": 1.601, "O205": 1.626, "O148": 1.629, "O258": 1.682}, "bond_angles_degrees": [102.2, 105.6, 108.7, 109.9, 112.8, 117.9]}, {"atom": "O258", "bonds_angstrom": {"Si173": 1.682, "Hf7": 2.105, "Hf1": 2.237}, "bond_angles_degrees": [103.5, 124.2, 131.7]}], "end": [{"atom": "H268", "bonds_angstrom": {"Si173": 1.461}}, {"atom": "H269", "bonds_angstrom": {"O258": 0.968}}, {"atom": "Si173", "bonds_angstrom": {"H268": 1.461, "O207": 1.612, "O205": 1.624, "O148": 1.667}, "bond_angles_degrees": [96.1, 98.1, 99.7, 106.9, 122.0, 136.5]}, {"atom": "O258", "bonds_angstrom": {"H269": 0.968, "Hf1": 2.052, "Hf7": 2.066}, "bond_angles_degrees": [116.6, 119.3, 124.1]}]}, "near_atoms_in_HSE06_angstrom": {"start": {"H269": [-2.79, 0.81, -2.22], "H268": [-2.62, 0.68, -2.93], "O258": [0.9, 0.58, 0.85], "Si173": [0.24, 1.15, -0.58], "O230": [1.11, -2.24, -0.58], "O148": [0.09, -0.09, -1.62], "O131": [-1.59, -1.24, 1.5], "Hf7": [-0.22, -0.27, 2.42], "O207": [-1.1, 1.93, -0.16], "Si182": [0.35, -1.65, -1.89], "O205": [1.23, 2.16, -1.38], "O125": [-1.19, 1.47, 2.64], "O208": [-1.05, -2.41, -2.02], "Si172": [2.64, -2.05, -0.1], "O139": [3.1, -0.55, 0.14], "Hf1": [2.95, 0.76, 1.72], "Hf3": [-1.36, 3.15, 1.43], "O193": [2.59, -2.96, 1.27], "O204": [0.53, 3.56, 1.37], "O252": [2.93, 2.5, 0.54], "Si169": [2.76, 2.5, -1.08], "O119": [0.7, -2.09, 3.21], "O103": [1.57, 0.41, 3.47], "O127": [3.58, -0.91, 2.75], "O222": [-1.58, -1.44, -4.4], "Si180": [-5.67, -0.04, 0.32], "O144": [-5.71, 0.15, -1.28], "O263": [-3.25, 3.29, -4.33], "O195": [-5.34, 2.36, -2.86]}, "top, those over 0.1 Å from the start": {"H269": [0.0, 0.0, 0.0], "H268": [-0.73, -0.06, -0.32], "O258": [1.12, 0.34, 1.09], "Si173": [-0.1, 1.33, -1.22], "O230": [1.33, -1.5, -1.07], "O148": [-0.09, 0.24, -2.43], "O207": [-1.18, 2.17, -0.46], "Si182": [0.39, -1.35, -2.36], "O208": [-0.94, -2.23, -2.13], "Si172": [2.68, -1.81, -0.26], "O139": [3.46, -0.47, 0.14], "O193": [2.32, -2.77, 1.03], "O103": [1.6, 0.4, 3.63], "O222": [-1.61, -1.48, -4.5], "Si180": [-5.77, -0.04, 0.34]}, "end, those over 0.1 Å from the start": {"H269": [1.12, -0.17, 0.24], "H268": [-0.34, 0.33, -0.17], "O258": [1.3, 0.03, 1.17], "Si173": [-0.21, 1.34, -1.21], "O230": [1.41, -1.34, -1.07], "O148": [-0.16, 0.28, -2.5], "O207": [-1.26, 2.41, -0.62], "Si182": [0.38, -1.26, -2.35], "O205": [1.19, 2.14, -1.47], "O125": [-1.21, 1.5, 2.48], "O208": [-0.9, -2.21, -2.09], "Si172": [2.76, -1.81, -0.29], "O139": [3.6, -0.48, 0.14], "Hf1": [3.07, 0.79, 1.88], "Hf3": [-1.36, 3.19, 1.26], "O193": [2.36, -2.76, 1.0], "O252": [2.83, 2.42, 0.55], "O103": [1.58, 0.42, 3.59], "Si180": [-5.86, -0.08, 0.32]}}, "other_routes_in_r²SCAN": ["Its top lies 0.20 eV over the given one's, and in it O139–Si180 also forms."], "run_times": ["r²SCAN relaxation in our DFT code (267 atoms): 128 s on 16 vCPUs (AMD EPYC).", "r²SCAN single point with a search for lower states in our DFT code (267 atoms): 174 s on 32 vCPUs (AMD EPYC).", "sketches of the reaction's routes from a model of springs: 4 s on 2 vCPUs (AMD EPYC).", "searches for saddles and their ends with a learned potential, and not DFT (269 atoms): 30 s on one shared H100.", "r²SCAN single point in our DFT code, 4 runs (269 atoms): 71 to 272 s each on 16 vCPUs (AMD EPYC, Intel Xeon).", "r²SCAN relaxation of a reaction's end in our DFT code, 10 runs (269 atoms): 172 to 621 s each on 16 vCPUs (AMD EPYC, AMD EPYC 9755, Intel Xeon, Intel Xeon 6975P-C).", "search of the reaction's routes with the learned potential PET-MAD (269 atoms): 724 s on 16 vCPUs (Intel Xeon).", "r²SCAN elastic band in our DFT code, 3 runs (269 atoms): 1,461 to 2,597 s each on 32 vCPUs (AMD EPYC, Intel Xeon).", "r²SCAN single point with a search for lower states in our DFT code, 3 runs (269 atoms): 18 to 19 s each on one H100.", "HSE06 relaxation in our DFT code (267 atoms): 445 s on 32 vCPUs (AMD EPYC).", "HSE06 single point with a search for lower states in our DFT code (267 atoms): 61 s on one H200.", "HSE06 relaxation of a reaction's end in our DFT code, 2 runs (269 atoms): 20 to 26 s each on one H100.", "HSE06 elastic band in our DFT code (269 atoms): 204 s on one H100.", "HSE06 single point with a search for lower states in our DFT code, 3 runs (269 atoms): 64 to 65 s each on one H100.", "HISS single point with a search for lower states in our DFT code, 3 runs (269 atoms): 81 to 82 s each on one H100.", "HISS single point with a search for lower states in our DFT code (267 atoms): 89 s on one H200.", "RPBE single point with a search for lower states in our DFT code, 3 runs (269 atoms): 13 s each on one H100.", "RPBE single point with a search for lower states in our DFT code (267 atoms): 93 s on 32 vCPUs (AMD EPYC).", "r²SCAN+rVV10 single point with a search for lower states in our DFT code, 3 runs (269 atoms): 14 to 15 s each on one H100.", "r²SCAN+rVV10 single point with a search for lower states in our DFT code (267 atoms): 155 s on 32 vCPUs (Intel Xeon).", "r²SCAN displacements of hydrogen in our DFT code, 3 runs (269 atoms): 742 to 979 s each on 16 vCPUs (AMD EPYC 9755, Intel Xeon 6975P-C)."]}